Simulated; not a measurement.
{"formula": "SmZnSn", "space_group": "P6_3/mmc", "property": "surface energy and work function", "of": {"face": "(0 0 0 1)", "termination": "half a plane of Sm, with Sn at 1.90 Å beneath it as cut"}, "method": {"name": "r²SCAN on a slab", "program": "our DFT code", "known_error": "In our r²SCAN tests, work functions were 0.2 eV too low on average and up to 0.7 (37 faces of 16 crystals), and five elements' mean surface energies within 21% of measurement; compounds' are untested."}, "notes": ["The surface stress is rough: in our test on one face of a metal, it went from 0.8 to 1.9 N/m with the mesh and the thickness.", "The cut leaves half of one plane on each side, and a face that ends in a whole plane can have very different values.", "The cut breaks 17.1 Sm–Sn (3.22 Å) and 17.1 Sm–Zn (3.68 Å) bonds per nm², for the two new faces together.", "The slab is bare and stoichiometric. A learned potential (PET-OMat) chose its cut and starting positions, from which r²SCAN relaxed it. A reconstruction may have been missed, and no other thickness was tried.", "The values leave out spin–orbit coupling.", "The remaining notes are on the crystal's structure and ground state.", "Sm is calculated as trivalent, with its 4f electrons held in the core, so their moment and levels are left out. Its PAW file is pslibrary's, regenerated with an added f projector that was set by agreement with VASP.", "The ground state's values with spin–orbit coupling are our DFT code's without it, plus the changes that VASP finds in r²SCAN, since our DFT code can't add it with our PAW files that hold 4f electrons in the core."], "values": {"surface_energy_J_per_m2": 1.27, "work_function_eV": 2.06, "tensile_surface_stress_averaged_over_directions_N_per_m": -0.4, "outer_atoms_move_out_from_slab_middle_A": {"Sm": -0.44}}, "structure": {"cell": {"a": 4.498, "c": 16.429}, "sites": [["Sm", "2a", 0, 0, 0], ["Sm", "2b", 0, 0, 0.25], ["Zn", "4f", "1/3", "2/3", 0.159], ["Sn", "4f", "1/3", "2/3", 0.6157]], "relaxed_in": "r²SCAN", "starting_structure": "a calculated one from the Materials Project", "slab": {"atoms": 24, "thickness_A": 16.4, "surface_cell": {"a": 4.5, "b": 7.79, "gamma": 90.0}}}, "ground_state": {"method": "r²SCAN", "program": "our DFT code", "energy_above_hull_meV_per_atom": 0, "magnetic_order_without_4f_moments": "none"}, "notes_on_the_results": {"notes": ["Another cut of this face gives 1.36 J/m², as the mean of its two sides."]}, "run_times": {"this_property": ["The learned potential PET-OMat, first guess at the structure, which DFT may not use (12 atoms): 10 s on 4 vCPUs (AMD EPYC).", "The learned potential PET-OMat, screening and relaxations of candidate slabs, 3 runs (at most 112 atoms): from 34 s (1 face) to 5.6 min (14 faces) on 16 vCPUs (AMD EPYC), summing to 7.0 min.", "Our DFT code, r²SCAN relaxation in a fixed cell, 5 runs (cell with vacuum): from 16 s (12 atoms, 81 k-points, 5 steps) to 1.8 min (36 atoms, 27 k-points, 7 steps) on 16 vCPUs (AMD EPYC), summing to 5.2 min.", "Our DFT code, r²SCAN single point, 8 runs: from 8 s (12 atoms, 676 k-points) to 85 s (12 atoms, 897 k-points) on 16 vCPUs (AMD EPYC), summing to 7.2 min.", "Our DFT code, r²SCAN single point (12 atoms, 169 k-points, cell with vacuum): 46 s on 4 vCPUs (AMD EPYC).", "Together these used 5.2 vCPU-hours.", "These runs were for 5 cuts of its faces together."]}}